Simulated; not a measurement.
{"material": "amorphous Si oxynitride with 35% N", "nominal_atomic_percent": {"N": 22.05, "O": 40.94, "Si": 37.01}, "how_its_cells_were_made": "The learned potential PET-MAD-S 1.6 cooled 6 melts of about 100 atoms (starting temperature 3900 to 4400 K) at 87 to 96 K/ps, with its pressure corrected to DFT's, to 45% of their starting temperature, and then to 300 K in a few ps. VASP, in r²SCAN+rVV10 without spin, then relaxed each glass's atoms and volume at 0 K. Springs kept the hot anions from pairing. So fast a quench leaves more disorder than a real glass has, and the composition may really crystallise or unmix.", "cell": "Number 4 of 6. One cell's values scatter about the glass's.", "atoms_in_the_cell": {"N": 22, "O": 41, "Si": 37}, "structure": {"method": "A learned potential's quench, last relaxed in r²SCAN+rVV10 by our DFT code.", "cubic_cell_side_angstrom": 10.838, "positions_angstrom": {"N": [[3.65, 8.7, 7.82], [9.31, 2.98, 6.17], [5.91, 10.08, 6.82], [5.81, 8.8, 2.99], [7.5, 2.03, 0.72], [0.52, 5.75, 10.54], [6.07, 6.41, 4.5], [7.5, 7.51, 6.75], [7.48, 3.16, 8.74], [9.76, 3.35, 2.02], [3.17, 3.57, 6.44], [1.31, 7.44, 1.94], [5.5, 0.23, 1.26], [5.81, 4.66, 0.07], [5.4, 0.15, 4.13], [3.41, 7.67, 3.78], [2.36, 4.71, 8.54], [5.24, 6.05, 2.15], [2.58, 6.41, 6.29], [7.55, 5.24, 2.07], [7.9, 10.57, 2.62], [7.98, 9.7, 4.95]], "O": [[3.9, 3.64, 1.89], [10.29, 0.26, 3.7], [10.53, 3.76, 8.82], [1.63, 9.88, 3.3], [7.58, 10.08, 10.82], [5.08, 6.38, 7.1], [3.22, 1.18, 0.37], [5.49, 3.84, 3.85], [5.11, 3.82, 8.14], [10.34, 9.85, 9.55], [1.25, 0.66, 9.68], [1.54, 3.17, 10.54], [8.56, 9.84, 7.62], [0.64, 4.49, 6.38], [0.29, 3.53, 4.14], [0.27, 10.45, 1.17], [8.07, 4.38, 4.11], [6.1, 8.63, 9.11], [3.71, 0.88, 6.14], [10.13, 7.77, 7.6], [8.58, 8.04, 9.57], [3.08, 5.05, 4.04], [1.18, 1.87, 5.87], [9.88, 8.54, 3.31], [9.92, 1.51, 10.75], [8.69, 5.59, 8.36], [3.52, 9.46, 1.82], [0.9, 6.88, 4.43], [6.09, 1.98, 6.39], [6.86, 7.43, 0.45], [5.37, 2.15, 10.16], [4.65, 10.68, 9.39], [3.12, 5.82, 0.56], [9.95, 5.98, 2.83], [8.68, 4.04, 10.61], [3.15, 2.09, 8.75], [6.98, 4.63, 6.4], [1.15, 1.75, 2.37], [9.23, 5.82, 5.85], [1.36, 4.58, 2.05], [3.2, 2.4, 4.08]], "Si": [[10.82, 0.18, 10.51], [8.95, 4.1, 8.96], [9.0, 4.72, 2.68], [9.15, 9.96, 3.65], [2.26, 1.82, 10.07], [9.49, 8.93, 8.59], [3.71, 7.25, 7.2], [4.69, 0.79, 10.69], [3.89, 3.73, 3.51], [6.45, 5.09, 3.41], [4.81, 10.18, 2.53], [6.77, 9.98, 3.8], [6.65, 3.11, 10.38], [0.07, 3.09, 5.7], [1.51, 5.9, 1.0], [2.78, 2.13, 5.65], [9.07, 2.67, 0.65], [5.29, 0.58, 5.83], [6.39, 6.34, 6.18], [2.09, 4.87, 6.86], [4.36, 4.94, 1.05], [8.57, 4.34, 5.69], [5.08, 7.33, 3.38], [2.47, 6.47, 4.58], [8.98, 6.69, 7.2], [6.57, 5.96, 0.94], [7.22, 0.36, 1.16], [7.46, 9.29, 6.55], [7.23, 8.6, 10.23], [2.42, 8.58, 2.65], [6.41, 3.22, 7.41], [0.98, 4.46, 9.63], [3.53, 3.5, 8.1], [5.01, 9.54, 8.29], [0.03, 7.26, 3.11], [0.69, 0.21, 2.63], [0.56, 3.28, 2.58]]}}, "density": {"method": "The volume that VASP's r²SCAN+rVV10 gave after the learned potential's quench.", "known_error": "It was 4% from the measured density (root mean square) in 45 oxide glasses and dense films.", "g_per_cm3": 2.61}, "thermal_conductivity": {"method": "Calculated by the harmonic theory of Allen and Feldman, in r²SCAN+rVV10 without spin, by our plane-wave PAW DFT code. That relaxed the cell's atoms again at its volume, to 0.003 eV/Å, and found its force constants by perturbation theory, at 500 eV and Γ. They were interpolated to 4×4×4 wavevectors, with the long-ranged forces of the Born charges. A mode's diffusivity sums its couplings to the others by the heat flux, and we gave that sum's delta function a Gaussian's standard deviation of 1.6 meV, which is four spacings of the lower half of the modes. The modes have Bose–Einstein statistics, and the structure is frozen at every temperature. Anharmonicity, the long free paths of sound waves, any electrons' heat and a film's interfaces are left out.", "known_error": "It usually reads low, and it failed its check on films. For about 55 bulk oxide glasses at room temperature, it gave a median 0.8 of the measured value, and 0.65 to 1.1 for eight in ten. About a quarter of those were measured as diffusivities, which we multiplied by our own heat capacities. For 19 oxide and nitride films the median was 0.8 too, but that range was 0.5 to 1.6, and it predicted the changes between one laboratory's films no better than assuming none. In–Zn and In–Ga–Zn oxides read 0.45 to 0.75, and no oxide of Hf or Zr could be checked. Other temperatures are nearly unchecked, and the cold values can be much lower still, as Si₃N₄'s was at 100 K.", "at_300_k_w_per_m_k": 1.05, "along_x_y_and_z_at_300_k_w_per_m_k": [1.21, 0.972, 0.966], "by_temperature_w_per_m_k": {"100 K": 0.446, "150 K": 0.671, "200 K": 0.835, "250 K": 0.957, "300 K": 1.05, "400 K": 1.18, "500 K": 1.25, "600 K": 1.3}}, "dielectric_response": {"method": "Perturbation theory in r²SCAN+rVV10 by our DFT code, on a shifted 2×2×2 mesh, with the ions' part from the harmonic modes at Γ. One soft mode can dominate that part in a cell.", "known_error": "These weren't themselves checked against measurements. In 356 oxide cells both constants were a median 2% above those of a method in VASP, whose static constant erred by about 25% against measured oxides. That one was 1.6 to 1.8 times too high for five of nine films with much La or Zr, and only 0.4 to 0.6 of the four highest measured constants, those of Nb₂O₅, SrTa₂O₆, LaLuO₃ and a bismuth borate.", "electronic_dielectric_constant": 2.81, "static_dielectric_constant": 5.59, "mean_born_charges_e": {"N": -2.08, "O": -1.78, "Si": 3.21}}, "run_times": ["r²SCAN+rVV10 relaxation, perturbation theory with a field and Allen–Feldman sums in our DFT code (100 atoms): 343 s on 16 vCPUs (AMD EPYC)."]}